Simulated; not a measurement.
{"formula": "SrV3O9", "space_group": "C222_1", "property": "band gap", "method": {"name": "HSE06, without phonons or spin–orbit coupling", "program": "dft", "known_error": "We have no test on such magnets, and in our tests on 44 magnetic insulators of 3d metals HSE06 missed the measured gap by 0.7 eV on average."}, "notes": ["The least direct gap is taken within one spin.", "Coordinates of k are in the reciprocal axes of the conventional cell.", "The remaining notes are on the crystal's structure and ground state.", "r²SCAN can choose the wrong magnetic order, or give one to a crystal that really has none."], "caution": "The crystal's structure or ground state is in some doubt; see the notes after the results.", "structure": {"cell": {"a": 9.508, "b": 11.729, "c": 7.911}, "sites": [["Sr", "4a", 0.1048, 0, 0], ["V", "4a", 0.7609, 0, 0], ["V", "8c", 0.0112, 0.3369, 0.4631], ["O", "4b", 0, 0.3779, 0.25], ["O", "8c", 0.0183, 0.1993, 0.4808], ["O", "8c", 0.1467, 0.384, 0.9466], ["O", "8c", 0.138, 0.0216, 0.6659], ["O", "8c", 0.158, 0.3995, 0.5458]], "relaxed_in": "r²SCAN", "starting_structure": "a calculated one from the Alexandria database"}, "values": {"band_gap_eV": 1.55, "gap_type": "indirect, but nearly direct", "valence_top_at": "zone-boundary point k = (0, 1, 0.5)", "conduction_bottom_at": "zone-boundary point k = (0, 1, 0)", "least_direct_gap_eV": 1.56, "least_direct_gap_at": "zone-boundary point k = (0, 1, 0)", "sizes_of_the_largest_moments_within_atomic_spheres_μB": {"O": 0.4}}, "ground_state": {"method": "r²SCAN", "program": "dft", "energy_above_hull_meV_per_atom": 126, "band_gap_eV": 0.78, "magnetic_order": "ferromagnetic", "kind_of_order_is_decided_in_this_method": false}, "notes_on_the_results": {"notes": ["Both edges belong to the minority spin.", "The remaining notes are on the crystal's structure and ground state.", "The crystal's relaxation moved far from the starting structure.", "The magnetic order is undecided, since the lowest states are too close to rank with confidence.", "The gap depends on the order: in r²SCAN and on the same k-points, another state, with opposed spins and no net moment, has a gap that is 0.11 eV wider."]}, "run_times": {"this_property": ["HSE06 single point with band energies (26 atoms, 3×3×3 k-mesh, bands at 7 k-points, spin-polarised): 2.4 min on 16 vCPUs (AMD EPYC)."]}}